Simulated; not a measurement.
{"title": "Ligand's removal by a hydrogen atom, on TiN(111), with a full layer of NH in the places of the next N: first TiCl₄ binds at N–H and loses Cl as HCl; and in this step an H atom takes the grafted group's Cl, as HCl", "sort": "ligand's removal by a hydrogen atom", "process": "Steps of this sort occur in a plasma's half-cycle of atomic layer deposition. These molecules and this surface are one of many combinations that were calculated for comparison, and need not be a working process.", "equation": "N–TiCl₃* + H → N–TiCl₂* + HCl", "notation": "A star marks what is bound to the surface. The atoms before a grafted atom count the surface's hydrogens that its ligands have taken, and it may be bonded to more.", "surface": "TiN(111), with a full layer of NH in the places of the next N, carrying the product of N–H* + TiCl₄ → N–TiCl₃* + HCl. Its Ti atom is bonded to one N and two NH of the face's own", "molecules": ["TiCl₄, titanium tetrachloride", "H, hydrogen atom", "HCl, hydrogen chloride"], "series": [{"series": "on several surfaces: first TiCl₄ binds at X–H and loses Cl as HCl; and in this step an H atom takes the grafted group's Cl, as HCl", "what_changes": "the surface", "here": "TiN(111), with a full layer of NH in the places of the next N"}, {"series": "on TiN(111), with a full layer of NH in the places of the next N: first TiL₄ binds at N–H and loses L as HL; and in this step an H atom takes the grafted group's L, as HL", "what_changes": "the ligand L", "here": "Cl"}], "method": {"slab": "The slab was cut from the bulk crystal, with 7 atomic layers, of which 4 are Ti. The lowest 3 are held at the bulk's places. A held layer of O covers its back. The cell has r²SCAN+rVV10's own lattice constants. The full, ordered layer is an idealised ending. For this record DFT relaxed all but the 48 held atoms of the slab's 123 (Ti₄₉N₄₈H₁₁O₁₂Cl₃), in a periodic cell of 10.35 by 10.35 Å at 120° (0.93 nm²) that is 27.5 Å high.", "dft": "Plane-wave PAW DFT in our DFT code, with a cutoff of 540 eV (around which the plane waves fade out), a 3×3 mesh of k-points shifted from Γ by 0.5 and 0.5 of a step, Gaussian smearing of 0.2 eV and a dipole correction. Each gas is one molecule in a box, at the same cutoff. Structures were converged on r²SCAN+rVV10's own forces, to 0.03 eV/Å unless a doubt says otherwise, by our optimiser, in which a learned potential only chooses the next point. Each energy is then a single point with a search for lower electronic states, magnetic ones included. The values in rev-vdW-DF2 and RPBE are such single points on r²SCAN+rVV10's structures, and not those methods' own minima or saddles. RPBE has no dispersion term, so can put a state that dispersion binds, as it does a large adsorbed molecule, far too high.", "search": "The radical was set down by rule at the 2 most open sites, and the path was sought in DFT from there, with no wider search. Each saddle has a negative curvature in DFT, and was followed down on both sides. Another path, or another reaction altogether, may exist.", "zero_point_terms": "They are harmonic, from the vibrations of 10 atoms at and around the reacting bonds, with all the others held. Each is for r²SCAN+rVV10's own states, and needn't suit a method whose value is between others.", "warnings": "The optimiser's points go through the program's interface for dynamics, which can warn of a trajectory's energy whenever the search jumps to an unrelated structure. A real change of electronic state at a given structure shows against its single point, and is then listed as a doubt."}, "known_errors": ["This sort of step hasn't been checked against measurements. Where 17 of our saddles' energies from the gas were set against experiments, mostly for small molecules on silicon and metals, r²SCAN+rVV10 was off by 0.38 eV on average (70% of their mean size), and too low in 16. On the same structures the error was 0.30 eV (55%) in rev-vdW-DF2, 0.28 eV (51%) in RPBE.", "On our structures, mostly of non-metals, VASP's single points repeated 133 of r²SCAN+rVV10's barriers to 0.008 eV on average (1% of their mean size), and 159 reaction energies to 0.012 eV (1%). A finer k-mesh moved such values by under 0.01 eV on average (under 1%), and by 0.17 eV at most.", "Energies are electronic ones, extrapolated to no smearing, with no zero-point, thermal or entropy terms and no spin–orbit coupling. They hold for this slab and coverage, and the slab's size wasn't varied for this case."], "reacting_bonds": {"site_and_mechanism": "at the ligand's Cl", "bonds_to_form": ["H124–Cl123"], "bonds_free_to_break_or_stay": ["Ti120–Cl123"]}, "outcome": "One saddle was found on the path. The path's largest rise is from the path's end to the products apart.", "values": [{"quantity": "barrier", "definition": "The energy of the saddle less that of the path's start.", "eV": {"r²SCAN+rVV10": 0.04, "rev-vdW-DF2": -0.06, "RPBE": -0.01}, "agreement": "The slab's 2 methods with dispersion disagree on the sign, and span 0.10 eV.", "zero_point_term_to_add_eV": {"r²SCAN+rVV10": 0.0}}, {"quantity": "saddle's energy from the gas", "definition": "The energy of the saddle less that of the reactants apart. It's negative where the saddle lies below the gas's level.", "eV": {"r²SCAN+rVV10": -0.1, "rev-vdW-DF2": -0.22, "RPBE": 0.08}, "agreement": "The slab's 2 methods with dispersion agree on the sign, and span 0.12 eV. RPBE, without dispersion, has the opposite sign to r²SCAN+rVV10.", "zero_point_term_to_add_eV": {"r²SCAN+rVV10": 0.04}}, {"quantity": "reverse barrier", "definition": "The energy of the saddle less that of the path's end.", "eV": {"r²SCAN+rVV10": 1.86, "rev-vdW-DF2": 1.96, "RPBE": 2.25}, "agreement": "The slab's 2 methods with dispersion span 0.10 eV, or 5% of r²SCAN+rVV10's value.", "zero_point_term_to_add_eV": {"r²SCAN+rVV10": -0.17}}, {"quantity": "largest rise", "definition": "Each method's own largest rise from one state to a later one, between the reactants and the products, among the states that it calculated. In r²SCAN+rVV10 it's from the path's end to the products apart.", "eV": {"r²SCAN+rVV10": 0.46, "rev-vdW-DF2": 0.43, "RPBE": 0.11}, "agreement": "The slab's 2 methods with dispersion span 0.03 eV, or 7% of r²SCAN+rVV10's value.", "zero_point_term_to_add_eV": {"r²SCAN+rVV10": -0.04}}, {"quantity": "adsorption energy", "definition": "The energy of the path's start less that of the reactants apart. It's negative where the gas binds, before it reacts. That state is only where the aimed path led, and no other place was searched.", "eV": {"r²SCAN+rVV10": -0.13, "rev-vdW-DF2": -0.16, "RPBE": 0.09}, "agreement": "The slab's 2 methods with dispersion agree on the sign, and span 0.03 eV, or 23% of r²SCAN+rVV10's value. RPBE, without dispersion, has the opposite sign to r²SCAN+rVV10.", "zero_point_term_to_add_eV": {"r²SCAN+rVV10": 0.05}}, {"quantity": "reaction energy", "definition": "The energy of the products apart less that of the reactants apart. It's negative where the step releases energy. The surface after was relaxed from this path's end, and may not be in its lowest form.", "eV": {"r²SCAN+rVV10": -1.49, "rev-vdW-DF2": -1.75, "RPBE": -2.06}, "agreement": "The slab's 2 methods with dispersion agree on the sign, and span 0.26 eV, or 17% of r²SCAN+rVV10's value. RPBE, without dispersion, has the same sign as r²SCAN+rVV10.", "zero_point_term_to_add_eV": {"r²SCAN+rVV10": 0.17}}, {"quantity": "reaction energy before anything leaves", "definition": "The energy of the path's end less that of the reactants apart.", "eV": {"r²SCAN+rVV10": -1.95, "rev-vdW-DF2": -2.18, "RPBE": -2.17}, "agreement": "The slab's 2 methods with dispersion agree on the sign, and span 0.23 eV, or 12% of r²SCAN+rVV10's value. RPBE, without dispersion, has the same sign as r²SCAN+rVV10.", "zero_point_term_to_add_eV": {"r²SCAN+rVV10": 0.21}}, {"quantity": "desorption energy of what leaves", "definition": "The energy of the products apart less that of the path's end. It includes the surface's relaxation afterwards, and no barrier to it was searched for.", "eV": {"r²SCAN+rVV10": 0.46, "rev-vdW-DF2": 0.43, "RPBE": 0.11}, "agreement": "The slab's 2 methods with dispersion agree on the sign, and span 0.03 eV, or 7% of r²SCAN+rVV10's value. RPBE, without dispersion, has the same sign as r²SCAN+rVV10.", "zero_point_term_to_add_eV": {"r²SCAN+rVV10": -0.04}}], "rate_constants": {"about": "log₁₀ of rates in s⁻¹ over one saddle at one site, by harmonic transition-state theory. Each takes its method's energies, and r²SCAN+rVV10's quantum vibrations of the atoms that the zero-point terms cover, with those under 50 cm⁻¹ raised to that. The spread is that of the methods with dispersion. It isn't the whole error, since tunnelling, other paths, anharmonic motion and the other atoms' entropy are left out. None is given where a barrier is too low for the theory, or from a molecule that the method binds by under 3kT. They haven't been checked against measurements, and aren't rates of growth or etching.", "tables": [{"of": "Backwards from the path's end over the saddle. The molecule can desorb instead, so this doesn't rank gases by how readily they react.", "rates": [{"celsius": 100, "log10_per_second": {"r²SCAN+rVV10": -10.6, "rev-vdW-DF2": -12.0, "RPBE": null}, "spread_in_decades": 1.4}, {"celsius": 200, "log10_per_second": {"r²SCAN+rVV10": -5.7, "rev-vdW-DF2": -6.8, "RPBE": null}, "spread_in_decades": 1.1}, {"celsius": 300, "log10_per_second": {"r²SCAN+rVV10": -2.5, "rev-vdW-DF2": -3.4, "RPBE": null}, "spread_in_decades": 0.9}, {"celsius": 400, "log10_per_second": {"r²SCAN+rVV10": -0.2, "rev-vdW-DF2": -1.0, "RPBE": null}, "spread_in_decades": 0.8}]}]}, "notes": ["A separate search over sites and conformers found no product of this equation alone that lies more than 0.05 eV below this path's."], "states": {"about": "All of these are r²SCAN+rVV10's, unless a key names another method. An atom's number is its place in the cell, and a bonded neighbour is any atom within about 1.3 times the sum of the covalent radii, which at a saddle can be a mere contact. Energies count from the surface before the step, with any arriving gas far away. An imaginary wavenumber is from DFT's curvature along a direction that the optimiser's model gave, so its size is a lower limit. Stiff vibrations are the harmonic ones above 1300 cm⁻¹, of the atoms around the reacting bonds alone. Atoms' moments are Hirshfeld's. Where a molecule has no bound empty level, its LUMO is a state of its box. A d band's centre is taken from 10 eV below the Fermi level to 5 eV above. The dipole is the whole cell's, and is positive where its positive end is on top.", "in_order": [{"state": "the surface before the step", "is": "a minimum", "lengths_Å": {"Ti120–Cl123": 2.31}, "stiff_vibrations_per_cm": [3395, 3400], "bonded_neighbours_Å": {"Ti120": "N101 1.95, N95 2.21, N102 2.21, Cl123 2.31, Cl122 2.31, Cl121 2.43", "Cl123": "Ti120 2.31"}, "bader_charges_e": {"Ti120": 2.08, "Cl123": -0.61}, "work_function_eV": 5.4, "d_band_centres_from_the_fermi_level_eV": {"Ti120": 0.44}, "dipole_e_Å": 0.26}, {"state": "the arriving gas", "is": "an atom of H", "bonded_neighbours_Å": {"H124": "none"}, "bader_charges_e": {"H124": 0.0}, "moments_muB": {"molecule": 1.0, "H124": 1.0}}, {"state": "the path's start", "is": "a minimum", "energy_eV": -0.13, "lengths_Å": {"H124–Cl123": 2.37, "Ti120–Cl123": 2.34}, "stiff_vibrations_per_cm": [3395, 3396], "bonded_neighbours_Å": {"Ti120": "N101 1.95, N102 2.19, N95 2.21, Cl122 2.31, Cl123 2.34, Cl121 2.43", "Cl123": "Ti120 2.34", "H124": "none"}, "bader_charges_e": {"Ti120": 2.08, "Cl123": -0.59, "H124": -0.02}, "moments_muB": {"cell": 0.98, "Ti120": 0.02, "Cl123": 0.11, "H124": 0.72}, "work_function_eV": 5.45, "dipole_e_Å": 0.24}, {"state": "the saddle", "is": "a saddle", "energy_eV": -0.1, "lengths_Å": {"H124–Cl123": 1.87, "Ti120–Cl123": 2.39}, "angles_deg": {"Ti120–Cl123–H124": 107}, "imaginary_wavenumber_per_cm": 655, "stiff_vibrations_per_cm": [3370, 3397], "bonded_neighbours_Å": {"Ti120": "N101 1.95, N102 2.14, N95 2.20, Cl122 2.32, Cl123 2.39, Cl121 2.43", "Cl123": "Ti120 2.39", "H124": "none"}, "bader_charges_e": {"Ti120": 2.06, "Cl123": -0.53, "H124": -0.01}, "moments_muB": {"cell": 0.94, "Ti120": 0.08, "Cl123": 0.17, "H124": 0.49}, "work_function_eV": 5.4, "dipole_e_Å": 0.26}, {"state": "the path's end", "is": "a minimum", "energy_eV": -1.95, "lengths_Å": {"H124–Cl123": 1.31, "Ti120–Cl123": 4.21}, "stiff_vibrations_per_cm": [2536, 3387, 3403], "bonded_neighbours_Å": {"Ti120": "N101 1.82, N102 2.08, N95 2.08, Cl122 2.34, Cl121 2.38", "Cl123": "H124 1.31", "H124": "Cl123 1.31"}, "bader_charges_e": {"Ti120": 2.0, "Cl123": -0.39, "H124": 0.36}, "work_function_eV": 4.83, "dipole_e_Å": 0.56}, {"state": "the surface after the step", "is": "a minimum", "stiff_vibrations_per_cm": [3393, 3395], "bonded_neighbours_Å": {"Ti120": "N101 1.83, N102 2.10, N95 2.10, Cl121 2.34, Cl122 2.34"}, "bader_charges_e": {"Ti120": 2.01}, "work_function_eV": 4.67, "dipole_e_Å": 0.64}, {"state": "the leaving gas", "is": "a molecule of HCl", "lengths_Å": {"H124–Cl123": 1.28}, "stiff_vibrations_per_cm": [2973], "bonded_neighbours_Å": {"Cl123": "H124 1.28", "H124": "Cl123 1.28"}, "bader_charges_e": {"Cl123": -0.29, "H124": 0.29}, "homo_lumo_gap_eV": {"r²SCAN+rVV10": 7.77}}]}, "structures": {"about": "Positions in Å of the reacting groups and the atoms that hold them, with the vacuum along +z. The slab is periodic in its plane, so two bonded atoms may be printed a cell apart. The minima and saddles are r²SCAN+rVV10's.", "the path's start": "N95 2.67 4.45 15.44; N101 5.14 3.05 15.38; N102 5.16 5.89 15.44; Ti120 4.45 4.27 16.73; Cl121 3.39 6.02 18.05; Cl122 6.33 4.36 18.07; Cl123 3.41 2.67 18.09; H124 4.82 0.77 17.97", "the saddle": "N95 2.67 4.44 15.44; N101 5.14 3.05 15.38; N102 5.15 5.90 15.45; Ti120 4.47 4.30 16.71; Cl121 3.24 5.89 18.07; Cl122 6.32 4.52 18.08; Cl123 3.62 2.54 18.10; H124 4.66 1.02 17.76", "the path's end": "N95 2.69 4.46 15.47; N101 5.16 3.02 15.41; N102 5.14 5.88 15.45; Ti120 4.46 4.26 16.56; Cl121 3.20 3.08 18.20; Cl122 6.01 4.87 18.19; Cl123 5.88 0.87 18.62; H124 4.92 1.76 18.53"}, "run_times": ["search for the lowest product with the learned potential PET-MAD and D3(BJ), 2 runs (124 to 125 atoms): 234 to 377 s each on 16 vCPUs (AMD EPYC).", "first guesses at the step's saddles with the learned potential PET-MAD and D3(BJ) (125 atoms): 300 s on 16 vCPUs (AMD EPYC).", "relaxations with a learned potential, and not DFT (123 atoms): 34 s on one shared H100.", "checks of the proposed structures with the learned potential PET-MAD and D3(BJ) (125 atoms): 24 s on 8 vCPUs (AMD EPYC).", "r²SCAN+rVV10 relaxation in our DFT code, with the learned potential PET-MAD choosing the steps, 10 runs (120 to 123 atoms): 93 to 364 s each on 16 vCPUs (AMD EPYC, Intel Xeon).", "r²SCAN+rVV10 single point in our DFT code, with a search for lower electronic states, 10 runs (120 to 123 atoms): 451 to 2,083 s each on 16 vCPUs (AMD EPYC, Intel Xeon).", "r²SCAN+rVV10 relaxation of a molecule in our DFT code, with the learned potential PET-MAD choosing the steps, 3 runs (1 to 5 atoms): 19 to 74 s each on 8 vCPUs (AMD EPYC, Intel Xeon).", "r²SCAN+rVV10 single point of a molecule in our DFT code, with a search for lower electronic states, 3 runs (1 to 5 atoms): 20 to 27 s each on 8 vCPUs (AMD EPYC, AMD EPYC 9755).", "r²SCAN+rVV10 search for saddles and their ends in our DFT code, with the learned potential PET-MAD choosing the steps (124 atoms): 6,741 s on 32 vCPUs (Intel Xeon).", "r²SCAN+rVV10 single point in our DFT code, with a search for lower electronic states, 3 runs (124 atoms): 542 to 935 s each on 32 vCPUs (Intel Xeon).", "rev-vdW-DF2 single point of a molecule in our DFT code, with a search for lower electronic states, 2 runs (1 to 2 atoms): 16 to 17 s each on 8 vCPUs (AMD EPYC, Intel Xeon).", "RPBE single point of a molecule in our DFT code, with a search for lower electronic states, 2 runs (1 to 2 atoms): 10 s each on 8 vCPUs (AMD EPYC, Intel Xeon).", "rev-vdW-DF2 single point in our DFT code, with a search for lower electronic states (123 atoms): 963 s on 16 vCPUs (Intel Xeon).", "RPBE single point in our DFT code, with a search for lower electronic states (123 atoms): 1,220 s on 16 vCPUs (Intel Xeon).", "rev-vdW-DF2 single points on 4 structures in our DFT code, with a search for lower electronic states (124 atoms): 1,148 s on 32 vCPUs (AMD EPYC 9755).", "RPBE single points on 4 structures in our DFT code, with a search for lower electronic states (124 atoms): 769 s on 32 vCPUs (Intel Xeon).", "r²SCAN+rVV10 force constants by finite differences in our DFT code, 3 runs (122 to 124 atoms): 1,728 to 3,515 s each on 16 vCPUs (AMD EPYC, AMD EPYC 9755, Intel Xeon Platinum 8488C).", "r²SCAN+rVV10 force constants by finite differences in our DFT code, 2 runs (1 to 2 atoms): 34 to 37 s each on 8 vCPUs (AMD EPYC, Intel Xeon).", "r²SCAN+rVV10 force constants by finite differences in our DFT code, 2 runs (124 atoms): 2,892 to 6,131 s each on 32 vCPUs (Intel Xeon)."]}